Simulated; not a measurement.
{"property": "how strain changes a hop's barrier", "host": "zinc-blende CdTe", "formula": "CdTe", "defect": "an interstitial B", "symbol": "B_i", "method": "Plane-wave PAW DFT, in a supercell of 256 sites with one k-point away from Γ, Gaussian smearing of 0.01 eV and no symmetry, at 0 K and without vibrations, dispersion or spin–orbit coupling. The starts are the lowest form and the highest saddle of the lowest path for long-range travel that a search with elastic bands had found in r²SCAN, without strain and with an older build. r²SCAN relaxed the atoms to 0.005 eV/Å without strain, and to 0.01 at each strain of the series. The saddle, to twice those forces, came from a minimum-mode search that tested its curvature and order once but not its ends, and was mostly followed by relaxations across that mode and our own Newton steps along it. HSE06 and PBEsol each moved the atoms again, without strain. Each method has its own lattice and elastic constants, and its cutoff's middle is 450 eV in r²SCAN, 390 eV in HSE06 and 390 eV in PBEsol. Each relaxed cell was searched for lower electronic states. A strained one starts from the unstrained structure and magnetic order, so another form may come lower under strain. Dipoles come from the stress less the perfect supercell's, averaged over the defect's own symmetry. Charged formation energies have Kumagai and Oba's correction, with r²SCAN's static permittivity and its slope in the strain. Their dipoles take the band edge's own slope, in place of the program's estimated offset. A barrier is a plain difference of energies.", "known_error": "This kind missed its check against measurements. The main methods missed five measured migration volumes, all small, by 93% of their mean size on average. Only one was in a host with a gap, germanium, where r²SCAN has the right sign but over twice the size. No saddle's anisotropy was checked. A migration volume can depend on the supercell's size, mostly in oxides and Ge. In r²SCAN a larger supercell changed 13 of 77 migration volumes by over 10% and 0.5 Å³, with a median of 19% among those. Ten of them were among the 32 in oxides, and two among the five in Ge.", "definitions": "Strain and stress are positive in tension. The conventional cell's a lies along x and its b in the plane of x and y, and tensors are listed as xx, yy, zz, yz, xz and xy. The elastic dipole is minus the formation energy's slope in the strain, with the atoms' chemical potentials fixed. The relaxation volume is that energy's slope in the pressure, where 1 Å³ is 6.24 meV/GPa. It's the crystal's change of volume at a fixed number of sites. An atom's listed neighbours are only its nearest, and may leave out bonds that are over about a tenth longer. A charged defect's values depend on where its electrons go, and have the Fermi level tied to the valence band's top unless they name the conduction band. Where a strain splits either edge, dipoles and slopes take its mean. The barrier is the saddle's energy over the lowest form's, which needn't lie beside it, and leaves out the defect's formation. The migration dipole is the saddle's less the mean over the lowest form's orientations, and a positive migration volume means that pressure raises the barrier. Under biaxial strain the crystal is a film on the named plane with a free face, and under uniaxial stress a bar along the named direction with free sides, both by linear elasticity. Slopes are for the printed orientation under each equivalent plane or direction. The series takes at each sign the one that lowers the energy most, as if the defect could turn, and does so for the form and the saddle separately, so it gives the easiest copy of this hop, which needn't be enough for long-range travel. The barrier's slopes hold only while a strain splits the lowest form's orientations by less than kT.", "notes": ["Another saddle on the path lay within 0.15 eV of this one, and could become the highest under strain.", "This charge needn't be the stable one at a given Fermi level."], "host_crystal": {"space_group": "F-43m", "a_b_c_Å": {"r²SCAN": [6.557, 6.557, 6.557], "HSE06": [6.564, 6.564, 6.564], "PBEsol": [6.489, 6.489, 6.489]}, "volume_per_atom_Å3": {"r²SCAN": 35.25, "HSE06": 35.35, "PBEsol": 34.16}, "bulk_modulus_GPa": {"r²SCAN": 40, "HSE06": 40, "PBEsol": 41}, "elastic_constants_in_r²SCAN_GPa": {"C11": 52, "C12": 35, "C44": 20}, "band_gap_eV": {"r²SCAN": 1.17, "HSE06": 1.5, "PBEsol": 0.65}, "gap_under_pressure_meV_per_GPa": {"r²SCAN": 79.7, "HSE06": 86.0, "PBEsol": 70.5}}, "lowest_form": {"charge": 1, "net_spin_μB": 0, "structure_in_r²SCAN": {"point_group_within_0.04_Å": "3m", "in_words": "One B has 1 Cd at 2.15 Å and 3 Te at 2.33 Å, and lies 0.56 Å from a site of Cd, which in the perfect crystal has 4 neighbours at a mean 2.84 Å. One Cd has 1 B at 2.15 Å and 1 Te at 2.60 Å, and lies 1.26 Å from a site of Te, which in the perfect crystal has 4 neighbours at a mean 2.84 Å. One Te lies between the sites, with 1 Cd at 2.60 Å and 3 Cd at 2.89 Å. The host's other largest moves are Te by 0.45 Å, Te by 0.45 Å, Te by 0.45 Å and Cd by 0.37 Å.", "nearest_atoms_Å": ["Cd 0.09 0.09 0.09", "Te -1.42 -1.42 -1.42", "B 1.33 1.33 1.33", "Te -0.20 2.57 2.57", "Te 2.57 2.57 -0.20", "Te 2.57 -0.20 2.57", "Cd -2.54 1.00 -2.54", "Cd 1.00 -2.54 -2.54", "Cd -2.54 -2.54 1.00"]}, "Bader_charges_and_volumes_in_r²SCAN": "B -0.03 e and 12.3 Å³; Cd +0.41 e and 31.0 Å³; Te -0.58 e and 40.6 Å³; the perfect host's Cd +0.62 e and 24.9 Å³; the perfect host's Te -0.62 e and 45.6 Å³", "elastic_dipole_eV": {"r²SCAN": [1.2, 1.2, 1.2, 5.1, 5.1, 5.1], "HSE06": [1.2, 1.2, 1.2, 5.1, 5.1, 5.1], "PBEsol": [0.8, 0.8, 0.8, 4.6, 4.6, 4.6]}, "relaxation_volume_Å3": {"r²SCAN": 4.8, "HSE06": 5.0, "PBEsol": 3.3}, "relaxation_volume_with_the_Fermi_level_at_the_conduction_band_Å3": {"r²SCAN": 17.5, "HSE06": 18.7, "PBEsol": 14.6}}, "saddle": {"charge": 1, "net_spin_μB": 0, "structure_in_r²SCAN": {"point_group_within_0.04_Å": "m", "in_words": "One B lies between the sites, with 1 Te at 2.09 Å and 1 Cd at 2.17 Å. One Cd has 1 B at 2.17 Å and 2 Te at 2.74 Å, and lies 1.01 Å from a site of Cd, which in the perfect crystal has 4 neighbours at a mean 2.84 Å. The host's other largest moves are Te by 0.68 Å, Cd by 0.49 Å, Cd by 0.49 Å and Te by 0.43 Å.", "nearest_atoms_Å": ["Cd -0.99 0.32 -0.32", "B 0.99 -0.32 0.32", "Te 2.28 -1.48 1.48", "Te -1.97 2.23 1.38", "Te -1.97 -1.38 -2.23", "Cd 3.64 0.61 3.17", "Cd 3.64 -3.17 -0.61"]}, "Bader_charges_and_volumes_in_r²SCAN": "B -0.07 e and 20.2 Å³; Cd +0.54 e and 26.2 Å³", "elastic_dipole_eV": {"r²SCAN": [9.5, 5.1, 5.1, 2.0, 1.6, -1.6], "HSE06": [9.9, 5.3, 5.3, 2.1, 1.5, -1.5], "PBEsol": [8.9, 4.9, 4.9, 1.8, 1.6, -1.6]}, "relaxation_volume_Å3": {"r²SCAN": 26.0, "HSE06": 27.6, "PBEsol": 24.2}, "relaxation_volume_with_the_Fermi_level_at_the_conduction_band_Å3": {"r²SCAN": 38.7, "HSE06": 41.4, "PBEsol": 35.5}}, "hop": {"largest_moves_between_its_ends": "B by (-0.1, 1.2, -1.1) Å, Te by (-0.3, 0.9, -0.9) Å and Cd by (-0.9, -0.1, 0.1) Å", "barrier_eV": {"r²SCAN": 0.72, "HSE06": 0.81, "PBEsol": 1.03}, "migration_dipole_eV": {"r²SCAN": [8.3, 3.9, 3.9, 2.0, 1.6, -1.6], "HSE06": [8.7, 4.1, 4.1, 2.1, 1.5, -1.5], "PBEsol": [8.1, 4.1, 4.1, 1.8, 1.6, -1.6]}, "migration_volume_Å3": {"r²SCAN": 21.2, "HSE06": 22.7, "PBEsol": 21.0}, "slopes_of_the_barrier": {"meV_per_%_of_biaxial_strain": {"(0 0 1), (0 1 0)": {"r²SCAN": -69, "HSE06": -75, "PBEsol": -66}, "(1 0 0)": {"r²SCAN": 34, "HSE06": 31, "PBEsol": 27}}, "meV_per_%_of_strain_under_uniaxial_stress": {"[1 1 0], [1 0 -1]": {"r²SCAN": -19, "HSE06": -22, "PBEsol": -17}, "[1 -1 0], [1 0 1]": {"r²SCAN": -51, "HSE06": -52, "PBEsol": -49}, "[0 1 1]": {"r²SCAN": -2, "HSE06": -6, "PBEsol": -4}, "[0 1 -1]": {"r²SCAN": 36, "HSE06": 37, "PBEsol": 31}}}, "classical_rates_with_an_assumed_prefactor_of_1e13_per_s": {"at_400_°C": {"log10_of_hops_per_s": {"r²SCAN": 7.6, "HSE06": 6.9, "PBEsol": 5.3}, "factor_at_1_GPa_of_pressure": {"r²SCAN": 0.1, "HSE06": 0.087, "PBEsol": 0.1}, "range_of_the_methods_in_decades": 2.3}}}, "agreement_of_the_methods": "Each of the defect's volumes and slopes has 3 methods. Of the 10 that aren't close to zero, they agree on every sign, and their range is a median 14% of the largest size.", "series_in_r²SCAN": {"hydrostatic_pressure": {"volume_change_%": [-1.5, 0.0, 1.5], "pressure_GPa": [0.63, 0.0, -0.58], "lowest_form": {"mean_distance_from_B_to_its_1_nearest_Cd_Å": [2.146, 2.148, 2.151]}, "saddle": {"mean_distance_from_B_to_its_1_nearest_Te_Å": [2.088, 2.092, 2.095]}, "barrier_eV": [0.803, 0.722, 0.643]}, "biaxial_strain_on_(0 0 1)_unless_another_is_named": {"strain_%": [-2.0, -1.0, 0.0, 1.0, 2.0], "stress_GPa": [-0.84, -0.41, 0.0, 0.38, 0.74], "volume_change_per_unit_strain": 0.65, "lowest_form": {"mean_distance_from_B_to_its_1_nearest_Cd_Å": [2.147, 2.148, 2.148, 2.149, 2.151]}, "saddle": {"plane": ["(1 0 0)", "(1 0 0)", null, "(0 0 1)", "(0 0 1)"], "mean_distance_from_B_to_its_1_nearest_Te_Å": [2.077, 2.083, 2.092, 2.091, 2.088]}, "barrier_eV": [0.66, 0.689, 0.722, 0.652, 0.583]}, "uniaxial_stress_along_[1 1 0]_unless_another_is_named": {"strain_%": [-1.0, 0.0, 1.0], "stress_GPa": [-0.4, 0.0, 0.39], "volume_change_per_unit_strain": 0.33, "lowest_form": {"direction": ["[1 -1 0]", null, "[1 1 0]"], "mean_distance_from_B_to_its_1_nearest_Cd_Å": [2.149, 2.148, 2.15]}, "saddle": {"direction": ["[0 1 -1]", null, "[1 -1 0]"], "mean_distance_from_B_to_its_1_nearest_Te_Å": [2.084, 2.092, 2.093]}, "barrier_eV": [0.737, 0.722, 0.72]}}, "run_times": ["r²SCAN relaxation and search for lower states of the perfect supercell, in the DFT code (256 atoms): 874 s on 32 vCPUs (Intel Xeon).", "r²SCAN relaxation and search for lower states, in the DFT code (257 atoms): 920 s on 32 vCPUs (AMD EPYC 9755).", "r²SCAN relaxations and searches for lower states under strain of the perfect supercell, in the DFT code, 6 runs (256 atoms): 649 to 2,309 s each on 32 vCPUs (AMD EPYC, AMD EPYC 9755, Intel Xeon 6975P-C).", "r²SCAN relaxations and searches for lower states under strain, in the DFT code (257 atoms): 6,332 s on 32 vCPUs (AMD EPYC 9755).", "r²SCAN saddle search and search for lower states, in the DFT code (257 atoms): 3,622 s on 32 vCPUs (Intel Xeon 6975P-C).", "r²SCAN saddle searches and searches for lower states under strain, in the DFT code (257 atoms): 11,402 s on 32 vCPUs (AMD EPYC 9755).", "HSE06 relaxation and search for lower states of the perfect supercell, in the DFT code (256 atoms): 171 s on one H100.", "HSE06 relaxation and search for lower states, in the DFT code (257 atoms): 180 s on one H100.", "HSE06 saddle search and search for lower states, in the DFT code (257 atoms): 222 s on one H100.", "PBEsol relaxation and search for lower states of the perfect supercell, in the DFT code (256 atoms): 576 s on 32 vCPUs (AMD EPYC 9755).", "PBEsol relaxation and search for lower states, in the DFT code (257 atoms): 806 s on 32 vCPUs (AMD EPYC 9755).", "PBEsol saddle search and search for lower states, in the DFT code (257 atoms): 1,141 s on 32 vCPUs (AMD EPYC 9755)."]}